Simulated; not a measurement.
{"formula": "K4InBr4Cl", "space_group": "I4/m", "property": "band gap", "method": {"name": "HSE06, without phonons or spin–orbit coupling, but for the values that name the coupling", "program": "dft", "known_error": "In our tests on 31 oxides and halides of Zn, Cd, Ga, In, Ge, Sn or Sb, HSE06's gap was nearly always narrower than the measured one, by 0.55 eV on average."}, "notes": ["Coordinates of k are in the reciprocal axes of the conventional cell."], "values": {"band_gap_eV": 3.86, "gap_type": "indirect, but nearly direct", "valence_top_at": "zone-boundary point k = (0.5, 0.5, 0.5)", "conduction_bottom_at": "zone-boundary point k = (0.5, 0, 0.5)", "least_direct_gap_eV": 3.88, "least_direct_gap_at": "zone-boundary point k = (0.5, 0.5, 0.5)", "band_gap_with_spin_orbit_eV": 3.82}, "structure": {"cell": {"a": 10.257, "c": 6.495}, "sites": [["K", "8h", 0.2092, 0.4012, 0], ["In", "2a", 0, 0, 0], ["Br", "8h", 0.0976, 0.6972, 0], ["Cl", "2b", 0, 0, 0.5]], "relaxed_in": "r²SCAN+rVV10", "starting_structure": "a calculated one, made by putting other elements into a structure from the Materials Project or the Crystallography Open Database and relaxing it with the learned potential PET-OMat"}, "ground_state": {"method": "r²SCAN+rVV10", "program": "dft", "energy_above_hull_meV_per_atom": 24, "band_gap_eV": 3.35, "magnetic_order": "none"}, "notes_on_the_results": {"notes": ["The gap with spin–orbit coupling is HSE06's, less the 0.04 eV that the coupling takes from the gap in r²SCAN on this structure."]}, "run_times": {"this_property": ["HSE06 single point with band energies (10 atoms, 3×3×3 k-mesh, bands at 3 k-points): 19 s on 16 vCPUs (Intel Xeon).", "r²SCAN single point, 2 runs (10 atoms): 6 s (32 k-points) and 9 s (108 k-points) on 4 vCPUs (Intel Xeon).", "r²SCAN single point with band energies, 2 runs (10 atoms, 32 k-points): 7 s (bands at 30 k-points) and 8 s (bands at 38 k-points) on 4 vCPUs (Intel Xeon 6975P-C).", "r²SCAN+SOC single point with band energies (10 atoms, 32 k-points, with a search for the band edges over many further k-points): 7 s on 16 vCPUs (AMD EPYC).", "Together these used 8.9 vCPU-minutes.", "Of these, the runs added for a study of the band edges with spin–orbit coupling (methods run: r²SCAN, r²SCAN+SOC) used 3.9 vCPU-minutes.", "A calculation may also rest on runs that weren't added for it."]}}